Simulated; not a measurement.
{"formula": "FeRu6Ga5", "space_group": "Cmmm", "property": "relaxed structure and formation energy", "method": {"name": "r²SCAN", "program": "dft", "known_error": "On magnetic metals in our tests, it missed measured formation enthalpies by 0.08 eV per atom and volumes by 2% on average. Its competing phases and elements may have used any of our builds. Put on one zero, their energies agreed within 0.13 meV per atom in nine of ten, but about one magnetic run in fifty ended in another state."}, "notes": ["A learned potential took the relaxation's first steps, and DFT finished it. No distortion of lower symmetry was looked for, except any that an order of spins or orbitals brings, so the crystal may be unstable against one.", "The hull is built from a list of measured and predicted phases of these elements, in the same method. Most of those were relaxed by a learned potential and then loosely by DFT, which in a few left the potential's cell as it was.", "In our tests the cohesive energies of 22 transition metals missed by 0.4 eV per atom on average, and a compound carries its elements' errors in proportion.", "The states at the Fermi level are averaged over about 0.1 eV.", "A label such as Ru1 counts that element's sites, in the structure's order.", "Our list of phases has no other structure of this formula, so none was compared.", "r²SCAN puts the magnetic metals Cr, Fe and Co too low in energy beside many of their compounds, so one that has been made can seem unstable, most of all where that element is among its competing phases. In our tests, the formation energies of CoSb, Co₂P, Zr₂Co, HfCo₂, FeGe, FeSi and Cr₃Si lay about 0.1 to 0.2 eV per atom above measured ones, but those of Pt's alloys with Cr or Fe (CrPt₃, FePt, FePt₃ and Fe₃Pt) lay about as far below.", "r²SCAN can give a metal moments that are too large, or that the real one lacks, and can choose the wrong order."], "values": {"formation_energy_eV_per_atom": -0.295, "energy_above_hull_meV_per_atom": 1, "cohesive_energy_eV_per_atom": 5.02, "band_gap_eV": 0.0, "states_at_fermi_level_per_eV_per_atom": 0.79, "unenhanced_sommerfeld_coefficient_mJ_per_K2_per_mol_of_atoms": 1.87, "density_g_per_cm3": 10.46, "volume_Å3_per_atom": 13.37, "magnetic_order": "antiferromagnetic", "kind_of_order_is_decided_in_this_method": true, "net_moment_μB_per_formula_unit": 0.0, "dimensions_of_bonding": 3, "is_polar": false, "nearest_neighbours_Å": {"Ru–Ga": 2.57, "Fe–Ru": 2.58}, "neighbours": {"Fe": "8 Ru (4 at 2.58 and 4 at 2.59 Å) and 6 Ga (4 at 2.97 and 2 at 2.99 Å)", "Ru1": "6 Ga (2 at 2.57, 2 at 2.58 and 2 at 2.59 Å), 2 Fe at 2.59 Å and 6 Ru (1 at 2.98 and 5 at 2.99 Å)", "Ru2": "1 Fe at 2.58 Å, 7 Ga (5 at 2.59, 1 at 2.60 and 1 at 2.62 Å) and 6 Ru (4 at 2.99 and 2 at 3.00 Å)", "Ga1": "8 Ru at 2.59 Å, 4 Ga at 2.99 Å and 2 Fe at 2.99 Å", "Ga2": "8 Ru (2 at 2.57, 4 at 2.59 and 2 at 2.62 Å), 2 Fe at 2.97 Å and 4 Ga (2 at 2.99 and 2 at 3.03 Å)", "Ga3": "8 Ru (2 at 2.58, 4 at 2.59 and 2 at 2.60 Å) and 6 Ga (4 at 2.99 and 2 at 3.00 Å)"}, "lowest_mixture_of_other_formulas": [{"formula": "FeRu4Ga3", "space_group": "I4/mmm", "share_of_atoms": 0.667, "formation_energy_eV_per_atom": -0.28, "structure_is_by_analogy": true}, {"formula": "RuGa2", "space_group": "Fddd", "share_of_atoms": 0.25, "formation_energy_eV_per_atom": -0.439, "structure_is_from": "the Materials Project"}, {"formula": "Ru", "share_of_atoms": 0.083}], "energy_above_that_mixture_meV_per_atom": 1}, "structure": {"cell": {"a": 4.23, "b": 12.691, "c": 5.977}, "sites": [["Fe", "2a", 0, 0, 0], ["Ru", "4l", 0, 0.5, 0.2503], ["Ru", "8n", 0, 0.1662, 0.2499], ["Ga", "2d", 0, 0, 0.5], ["Ga", "4i", 0, 0.3355, 0], ["Ga", "4j", 0, 0.3337, 0.5]], "relaxed_in": "r²SCAN", "before_relaxation": {"source": "a calculated one from the Alexandria database", "space_group": "Cmmm", "cell": {"a": 4.266, "b": 12.806, "c": 6.04}, "sites": [["Fe", "2a", 0, 0, 0], ["Ru", "4l", 0, 0.5, 0.2485], ["Ru", "8n", 0, 0.1655, 0.2496], ["Ga", "2d", 0, 0, 0.5], ["Ga", "4i", 0, 0.3353, 0], ["Ga", "4j", 0, 0.3339, 0.5]]}}, "notes_on_the_results": {"notes": ["The formation energy is relative to ferromagnetic bcc Fe, hcp Ru and α-Ga.", "The relaxed crystal is itself among the listed phases, one from Alexandria."]}, "run_times": {"relaxation_and_ground_state": ["The learned potential PET-OMat, first guess at the structure, which DFT may not use (12 atoms): 10 s on 4 vCPUs (AMD EPYC).", "r²SCAN single point, 2 runs (12 atoms): 14 s (72 k-points, spin-polarised) and 15 s (270 k-points, light settings) on 4 vCPUs (AMD EPYC).", "r²SCAN single point, 12 runs (spin-polarised): from 9 s (12 atoms, 270 k-points, light settings) to 33 s (24 atoms, 210 k-points, light settings) on 16 vCPUs (AMD EPYC), summing to 3.5 min.", "r²SCAN relaxation, 2 runs (spin-polarised): 20 s (12 atoms, 216 k-points, 6 steps) and 25 s (24 atoms, 108 k-points, 4 steps) on 16 vCPUs (AMD EPYC).", "r²SCAN single point with band energies (24 atoms, 288 k-points, bands at 153 k-points, spin-polarised): 93 s on 16 vCPUs (AMD EPYC).", "Together these used 96 vCPU-minutes."]}}